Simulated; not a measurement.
{"formula": "C7H9CoNO7", "space_group": "P-1", "property": "orbital make-up of the electronic states", "method": {"name": "r²SCAN+U+rVV10 (U = 2.3 eV on Co), with Löwdin's projections of the states", "program": "our DFT code", "known_error": "In our tests on eleven compounds of Cr to Ni, VASP's U, which acts on other orbitals than our DFT code's, gave the d states 1 to 9 points more of the valence edge, in one made the lowest empty state another band's, and moved the d states' centre up by up to 0.4 eV and the anion's p down by up to 0.6 in the five where those were compared, while another choice of orbitals often changes a share by 10 to 60% of itself."}, "notes": ["Our DFT code projects the states on free atoms' orbitals, made orthogonal by Löwdin's method, and our own script averages over energy, so counts and shares are approximate.", "A shell's centre is the mean energy of the middle 80% of its filled states, over all its element's atoms, and its marks are the means around their 10% and 90% points. Its count includes its share of the bonds, so a formally empty shell has one too.", "Energies are from the valence-band top, and states are counted down to −12 eV. A shell may have gaps between its marks, so its centre is a mean and needn't be a level. Weight in a distant band can pull a mark far out, and the centre too.", "The U lowers the filled states of the shell that it acts on and raises the empty ones, so these figures depend on its size.", "The shares of the highest filled and the lowest empty state are means over any states that are degenerate with them. Those within 0.3 eV can differ, since a flatter band nearby can outweigh that state.", "The rest of the states lies in shells that aren't named, such as most elements' outer s, or in no orbital, as between the atoms. Most metals' empty p shells aren't projected on, so their neighbours' counts and shares take in part of that weight.", "The remaining notes are on the crystal's structure and ground state.", "In our tests on oxides, the gap in r²SCAN with a U missed measured ones by 0.5 eV on average, and was about as often too wide as too narrow.", "r²SCAN+U+rVV10 can choose the wrong magnetic order, or give one to a crystal that really has none."], "caution": "Some of these results are doubtful; see the notes after them.", "structure": {"cell": {"a": 7.023, "b": 7.882, "c": 8.906, "alpha": 75.78, "beta": 67.14, "gamma": 76.16}, "sites": [["N", "2i", 0.2193, 0.042, 0.2123], ["H", "2i", -0.0006, 0.8051, 0.4698], ["H", "2i", 0.121, 0.5458, 0.1181], ["H", "2i", 0.1233, 0.9033, 0.092], ["H", "2i", 0.1782, 0.6438, 0.4854], ["H", "2i", 0.2293, 0.4493, 0.2528], ["H", "2i", 0.2969, 0.3455, 0.4948], ["H", "2i", 0.3511, 0.1668, 0.317], ["H", "2i", 0.4326, 0.6647, 0.0574], ["H", "2i", 0.4746, 0.4492, 0.3556], ["Co", "2i", 0.0231, 0.7407, 0.7798], ["C", "2i", 0.2354, 0.357, 0.8503], ["C", "2i", 0.2435, 0.9045, 0.1394], ["C", "2i", 0.2811, 0.0385, 0.706], ["C", "2i", 0.3702, 0.0519, 0.2638], ["C", "2i", 0.415, 0.7708, 0.1215], ["C", "2i", 0.4292, 0.2198, 0.8223], ["C", "2i", 0.4505, 0.0738, 0.7517], ["O", "2i", 0.0645, 0.3065, 0.9467], ["O", "2i", 0.0977, 0.7529, 0.5287], ["O", "2i", 0.1951, 0.1616, 0.6223], ["O", "2i", 0.1927, 0.4324, 0.1619], ["O", "2i", 0.24, 0.883, 0.7608], ["O", "2i", 0.2579, 0.5129, 0.7759], ["O", "2i", 0.323, 0.4512, 0.4078]], "relaxed_in": "r²SCAN+U+rVV10 (U = 2.3 eV on Co)", "starting_structure": "a measured one from the Crystallography Open Database"}, "values": {"filled_shells": {"N 2p": {"electrons_per_atom": 3.6, "centre_eV": -4.66, "lower_mark_eV": -9.9, "upper_mark_eV": -1.4}, "H 1s": {"electrons_per_atom": 0.5, "centre_eV": -6.93, "lower_mark_eV": -9.4, "upper_mark_eV": -3.7}, "Co 3d": {"electrons_per_atom": 7.2, "centre_eV": -2.2, "lower_mark_eV": -5.1, "upper_mark_eV": -0.2}, "C 2p": {"electrons_per_atom": 2.4, "centre_eV": -5.47, "lower_mark_eV": -10.0, "upper_mark_eV": -1.5}, "O 2p": {"electrons_per_atom": 4.9, "centre_eV": -4.07, "lower_mark_eV": -8.1, "upper_mark_eV": -1.3}}, "shares_within_0.3_eV_of_the_valence_band_top_percent": {"Co 3d": 56, "O 2p": 27, "C 2p": 7, "N 2p": 7, "H 1s": 1, "the rest": 4}, "shares_within_0.3_eV_of_the_conduction_band_bottom_percent": {"C 2p": 61, "N 2p": 17, "O 2p": 9, "Co 3d": 8, "the rest": 4}, "shares_of_the_highest_filled_state_percent": {"O 2p": 38, "Co 3d": 26, "N 2p": 15, "C 2p": 11, "H 1s": 2, "the rest": 7}, "shares_of_the_lowest_empty_state_percent": {"C 2p": 61, "N 2p": 17, "O 2p": 9, "Co 3d": 8, "H 1s": 1, "the rest": 5}, "other_spins_edge_below_the_valence_band_top_eV": 0.12, "other_spins_edge_above_the_conduction_band_bottom_eV": 0.02, "top_and_bottom_have_opposite_spins": true}, "ground_state": {"method": "r²SCAN+U+rVV10", "program": "our DFT code", "energy_above_hull_meV_per_atom": 128, "magnetic_order": "ferromagnetic", "kind_of_order_is_decided_in_this_method": false}, "notes_on_the_results": {"notes": ["What a shell has below the lowest energy that is counted, as in the 2s bands of N, O and F, is left out, so its count can be short. That limit may run through a band here, so the marks and centres of C 2p may depend on it.", "The remaining notes are on the crystal's structure and ground state.", "The magnetic order is undecided, since the lowest states are too close to rank with confidence.", "The gap depends on the order: in r²SCAN+U+rVV10 and on the same k-points, another state, with opposed spins and no net moment, has a gap that is 0.11 eV wider.", "The electrons with a U may settle in several states, and this is the lowest that a search found in this cell."]}, "run_times": {"this_property": ["Our DFT code, r²SCAN+U+rVV10 single point with density of states (50 atoms, 48 k-points, 504-point k-mesh for the density of states, spin-polarised): 5.5 min on 16 vCPUs (AMD EPYC)."]}}